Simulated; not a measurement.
{"step": "cyclo[CH(SiH)CHCHCHCH]* → cyclo[CH(Si)CHCHCHCH]* + H*", "face": "C54-TiSi₂(111)", "about": "Part of a network of reactions for the thermal atomic layer deposition of TiSi2 on itself. The slab was cut from the crystal at rev-vdW-DF2's lattice (a = 4.805, b = 8.267, c = 8.541 Å), and is 6.9 Å thick, with its lowest 42% of atoms held and Si outermost. In rev-vdW-DF2 it had the lowest surface energy of 26 endings of 9 low-index faces that aren't polar, each in its smallest cell, at chemical potentials midway between those of the film's equilibria with its two neighbouring solids. In rev-vdW-DF2's tests of this slab with Cl, CO and an adatom, a finer k-mesh than the energies' moved an energy of adsorption by up to 0.01 eV (1.1%), a wider cell (where the site was the same) by 0.006 eV (0.5%), and more held layers by 0.04 eV (3.5%), where the percentages are of those energies' mean size. The film is taken to be this form of the crystal, though it may grow in another, or be amorphous.", "method": "Plane-wave PAW DFT in our DFT code. rev-vdW-DF2 made the structures and vibrations, from starts that learned potentials proposed, and r²SCAN+rVV10, optB88-vdW and RPBE are single points on those structures. optB88-vdW is close kin to rev-vdW-DF2, so their agreement shows little, and RPBE has no dispersion, so it binds large fragments too weakly. A star marks what is adsorbed. Each fragment is alone in its cell on a clean face, where a film that grows is crowded and rough. Energies are electronic, with no zero-point energy unless they say so. The slab is Ti24Si48, with its lowest 30 atoms held, in a cell of 1.36 nm² by 22.5 Å, with a dipole correction. Its k-mesh is 2×2 shifted for structures and 3×3 for energies, which are extrapolated from a Gaussian smearing of 0.2 eV. Each energy had a search for lower electronic states. rev-vdW-DF2's also tested for a magnet, and the other methods have spin only where it found one. Wavenumbers are with the slab held still, so by the reduced mass the stretch of a bond to one of its atoms is too low, by up to about half where that atom is much the lighter. Reactants and products are each at their lowest found, and apart, from runs that aren't among those timed here. Atoms count as bonded within 1.22 times the sum of their covalent radii plus 0.1 Å, and hollows of different stacking aren't told apart.", "search": "The learned potential PET-MAD began 18 scans and 40 guesses with the bonds half made, and refined the lowest, which it also tried at 24 other places. Another learned potential climbed from 32 copies of the lowest tops. DFT tried 3 of the lowest paths, and a lower one may exist. Moves between sites and conformers are taken to be faster than the step. One calculator jumped between all these structures, which is the likely cause of any warning on its trajectory's energy.", "known_errors": ["Against 15 barriers of small molecules on Ru, Rh, Ir and NiAl, derived from measurements (three are those of functionals that match molecular beams, one of them RPBE), the mean absolute error was 0.41 eV (46% of the mean size) in rev-vdW-DF2, 0.50 (55%) in r²SCAN+rVV10, 0.35 (39%) in optB88-vdW and 0.16 (18%) in RPBE. On average rev-vdW-DF2 put the 7 from the gas 0.56 eV (77%) too low, the 5 splittings on the surface 0.29 eV (31%) too low and the 3 recombinations 0.28 eV (22%) too high. In rev-vdW-DF2, 29 differences between them of over 0.2 eV (0.87 on average) were 58% off, and 86% had the right sign. So rev-vdW-DF2 missed our pass mark (0.2 eV and 25%, with differences under 50% off and 85% right in sign). RPBE met it. Trends between faces are barely tested. No measured case had a halogen, a precursor or a large ligand, or was on Mo or a silicide.", "A random 162 steps were searched again on PET-MAD alone, about three times as hard and from another seed. In rev-vdW-DF2 its top was over 0.1 eV lower (about 14% of a typical barrier) in 24, and that much higher in 11. Only 10 of the lower ones were converged saddles that lead to the products, and those were at most 0.5 eV lower.", "As a test of the program alone, VASP made r²SCAN+rVV10 single points on the same structures for 1099 steps of smaller fragments without spin. Its barriers differed from our DFT code's by a mean 0.004 eV (0.6% of their mean size), and by at most 0.03."], "outcome": "The top is a saddle that was converged on DFT's forces, with a negative curvature along its mode. DFT relaxations from its two sides gave the structures before and after it. Those could stop at 0.05 eV/Å, so either may be a shelf and no true minimum.", "top_above_the_reactants_eV": {"rev-vdW-DF2": 0.48, "r²SCAN+rVV10": 0.47, "optB88-vdW": 0.56, "RPBE": 0.52, "range": "0.09 eV, 18% of their mean size (0.09 eV without RPBE)"}, "reaction_energy_eV": {"rev-vdW-DF2": -0.02, "r²SCAN+rVV10": 0.03, "optB88-vdW": 0.1, "RPBE": 0.31, "range": "0.33 eV, 287% of their mean size (0.12 eV without RPBE)", "signs": "too near zero to tell"}, "rates": {"about": "By transition-state theory, at kT/h over the highest in free energy of the top and the two sides, with no tunnelling, diffusion or count of equivalent paths. Where two fragments meet, a constant is per site, and is to be multiplied by both coverages. The adsorbate's atoms vibrate harmonically on a rigid slab, with imaginary modes and those under 50 cm⁻¹ raised to that, which understates the entropy of what is loosely bound.", "°C": [200, 300, 400], "forward": {"rev-vdW-DF2_zero_point_change_to_the_top_eV": -0.08, "rev-vdW-DF2_prefactor_over_the_top_at_300_°C_per_s": "5.2e+12", "log10_rate_constant_per_s": {"rev-vdW-DF2": [8.4, 9.2, 9.8], "r²SCAN+rVV10": [8.5, 9.3, 9.8], "optB88-vdW": [7.5, 8.5, 9.1], "RPBE": [7.9, 8.5, 8.9], "range": [1.0, 0.8, 0.9], "range_without_RPBE": [1.0, 0.8, 0.7]}}, "backward": {"rev-vdW-DF2_zero_point_change_to_the_top_eV": -0.06, "rev-vdW-DF2_prefactor_over_the_top_at_300_°C_per_s": "5.1e+14", "log10_rate_constant_per_s": {"rev-vdW-DF2": [10.0, 10.9, 11.6], "r²SCAN+rVV10": [10.6, 11.4, 12.0], "optB88-vdW": [10.4, 11.2, 11.8], "RPBE": [13.0, 13.1, 13.1], "range": [3.0, 2.2, 1.5], "range_without_RPBE": [0.6, 0.5, 0.4]}}}, "in_rev-vdW-DF2": {"apart": {"cyclo[CH(SiH)CHCHCHCH]*": "Si to 2 Si and 1 Ti", "H*": "H to 1 Si and 1 Ti", "cyclo[CH(Si)CHCHCHCH]*": "Si to 3 Si and 2 Ti; C to 1 Si (×2)"}, "along_the_path": {"before": {"eV_against_the_top_on_the_structures_mesh": -0.14, "parting_Si1–H2_Å": 1.64, "bonded": "Si to 2 Si and 2 Ti; H to 1 Ti"}, "top": {"eV_against_the_top_on_the_structures_mesh": 0.0, "parting_Si1–H2_Å": 2.11, "bonded": "Si to 3 Si and 2 Ti; H to 1 Ti"}, "after": {"eV_against_the_top_on_the_structures_mesh": -0.11, "parting_Si1–H2_Å": 2.95, "bonded": "Si to 3 Si and 2 Ti; H to 1 Si and 1 Ti"}}, "at_the_top": {"bonds_to_the_slab_Å": {"Si1–Si(s)": [2.31, 2.34, 2.92], "Si1–Ti(s)": [2.58, 3.0], "H2–Ti(s)": [1.85]}, "own_bonds_Å": {"Si1–C3": 1.96, "C3–C5": 1.49, "C5–C7": 1.37, "C7–C9": 1.45, "C3–C11": 1.48, "C9–C11": 1.37}, "bader_charge_e": -0.54, "bader_charges_e": {"Si1": 0.37, "C3": -0.56, "C5": -0.07, "C7": -0.04, "C9": -0.04, "C11": -0.05}, "work_function_eV": {"clean": 4.68, "with_it": 4.31}, "d_band_centre_of_the_bonded_atoms_when_clean_eV": 1.08, "largest_move_of_a_slab_atom_Å": 0.34, "wavenumbers_cm-1": "587i 48 55 71 104 135 192 218 323 441 552 611 657 709 746 805 810 889 898 907 947 972 1023 1072 1099 1198 1273 1363 1370 1429 1525 2979 3108 3116 3130 3137", "structure_Å": "Si1 0.00 0.00 0.88; H2 -2.04 -0.56 0.76; C3 0.13 -0.70 2.71; H4 -0.45 0.03 3.30; C5 1.58 -0.82 3.01; H6 2.25 0.03 3.13; C7 1.90 -2.14 3.08; H8 2.90 -2.55 3.25; C9 0.70 -2.93 2.89; H10 0.67 -4.02 2.89; C11 -0.36 -2.10 2.70; H12 -1.39 -2.39 2.52; Ti(s) 1.22 0.81 -1.74; Ti(s) -1.80 0.05 -0.97; Si(s) 0.13 -1.57 -0.85; Si(s) 2.40 -1.46 0.07; Si(s) -0.36 2.19 0.25"}}, "run_times": ["a search for a fragment's poses with the learned potential PET-MAD (84 atoms): 653 s on 16 vCPUs (AMD EPYC).", "a search for a step's saddles with the learned potential PET-MAD (84 atoms): 1,240 s on 16 vCPUs (AMD EPYC).", "rev-vdW-DF2 search for a saddle and its ends in our DFT code, with the learned potential PET-MAD choosing the steps, 2 runs (84 atoms): 202 to 522 s each on 16 vCPUs (AMD EPYC).", "rev-vdW-DF2 relaxation of a slab in our DFT code (72 atoms): 25 s on 16 vCPUs (AMD EPYC).", "rev-vdW-DF2 single point on a slab in our DFT code, with a search for lower electronic states, 3 runs (72 to 84 atoms): 15 to 176 s each on 16 vCPUs (AMD EPYC).", "r²SCAN+rVV10 single point on a slab in our DFT code, with a search for lower electronic states, 2 runs (72 to 84 atoms): 68 to 125 s each on 16 vCPUs (AMD EPYC).", "optB88-vdW single point on a slab in our DFT code, with a search for lower electronic states, 2 runs (72 to 84 atoms): 23 to 51 s each on 16 vCPUs (AMD EPYC).", "RPBE single point on a slab in our DFT code, with a search for lower electronic states, 2 runs (72 to 84 atoms): 31 to 37 s each on 16 vCPUs (AMD EPYC).", "searches for saddles and their ends with a learned potential, and not DFT (84 atoms): 29 s on one shared H100.", "rev-vdW-DF2 force constants of an adsorbate by finite differences in our DFT code, 2 runs (84 atoms): 426 to 695 s each on 16 vCPUs (AMD EPYC)."]}